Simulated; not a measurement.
{"material": "YSi on AlN(10-10)", "family": "contacts to nitride semiconductors", "design": {"semiconductor": "AlN", "face": "(10-10)", "contact": "YSi"}, "name": "YSi on AlN(10-10)", "semiconductor": "AlN", "semiconductor_face": "(10-10)", "contact": "YSi", "contact_structure": "CrB type", "contact_space_group": "Cmcm", "spin": "none, so any magnetic order is left out", "terminating_element": null, "segregated_element": null, "method": "Periodic cells of alternating semiconductor and contact, each with two interfaces and its own orientation of the contact, which takes the strain. The learned potential PET-MAD chose each cell's endings and arrangement. Our DFT code then relaxed all but the semiconductor's middle in r²SCAN (PAW, 480 eV). A barrier joins r²SCAN's Fermi level to the bulk's HSE06 band edges through the electrostatic potential in that middle, with spin–orbit coupling in the valence edge. It and the interface energy are means of the cell's two interfaces. The interface energy is against the bulk semiconductor and the strained contact, whose strain energy is the learned potential's, at the chemical potentials given, which are in the middle of any range that is left free, and against the pure element for any added atoms. That with no reservoir has each cell at the potentials that favour it least, of those that the two crystals allow. A relaxation has settled once its forces are under 0.12 eV/Å and the next step promises under 0.03 eV, or once they are under 0.35 eV/Å and two steps have gained under 0.03 eV.", "check_against_measurements": {"summary": "This method failed its comparison with measurements on such contacts. Against published electron barriers of 13 contacts on GaN and AlN, it was 1.16 eV off (root mean square), though studies of n-type and p-type layers differ by more than that among themselves. Within one study, the difference between two contacts was 1.00 eV off, which is worse than the 0.42 eV of predicting none. AlGaN₂, BN, most compounds and interface energies are unchecked. That comparison came before the search was made to favour stoichiometric faces, and a rerun of most of its cases was still worse than predicting none. The calculated gaps of GaN and AlN are 3.15 and 5.61 eV, against a measured 3.43 (Liu et al., MRS Proceedings) and 6.02 (Physical Review B 82, 075208, 2010). So these values are this method's, and aren't known to be a real contact's.", "properties": {}}, "notes": ["with one cell, the barrier is that of the arrangement found, and another search could give a different one", "every interface is clean and at 0 K; the search lets the outer 3 to 4 Å of each crystal mix, which for a reactive metal can take up most or all of the contact, as that may be only 11 Å thick", "the search is short and can miss the lowest arrangement, and the barriers have no image lowering or band bending", "the k-mesh is shifted to leave out the zone's centre, so states at a band's very edge aren't sampled; a negative barrier means that the Fermi level lies in the band, and its size is rough", "VASP supplied the band edges' small steps from the k-mesh to the true extrema, and the spin–orbit shift", "in choosing the cells, any more or less N than a stoichiometric face has was priced at whichever end of the semiconductor's range of chemical potentials favours it least"], "electron_barrier_eV": 2.45, "hole_barrier_eV": 3.15, "hse06_band_gap_eV": 5.61, "interface_energy_J_per_m2": 1.36, "interface_energy_with_no_reservoir_J_per_m2": 1.36, "values_are": "means over the cells", "cells_without_a_result": 0, "barrier_standard_error_eV": 0.27, "barrier_standard_error_is": "from the 0.27 eV by which such a contact's cells usually scatter", "chemical_potentials_against_the_elements_eV": {"Al": -1.63, "N": -1.63, "Y": -0.92, "Si": -0.92}, "cells": [{"contact_face": "(001)", "contact_strains_percent": [-3.4, -5.8], "area_angstrom2": 61.8, "formula": "Al72N72Si21Y21", "electron_barrier_eV": 2.45, "hole_barrier_eV": 3.15, "interface_energy_J_per_m2": 1.36, "k_mesh": [4, 4, 1], "largest_force_eV_per_angstrom": 0.019, "relaxation_settled": true, "thickest_mixed_layer_angstrom": 0.0, "contact_atoms": 42, "contact_atoms_over_3.6_angstrom_from_the_semiconductors": 30, "structure_from_the_learned_potential": {"lattice_angstrom": [[6.212, 4.974, 0.0], [-6.212, 4.974, 0.0], [2.523, -2.487, 38.905]], "species": ["Y", "Y", "Y", "Si", "Si", "Si", "Si", "Si", "Si", "Y", "Y", "Y", "N", "N", "Al", "Al", "Al", "N", "N", "Al", "N", "N", "N", "Al", "Al", "Al", "N", "Al", "N", "Al", "Al", "Al", "N", "N", "Al", "N", "N", "N", "N", "N", "Al", "Al", "Al", "Al", "Al", "N", "Al", "N", "Al", "N", "Al", "N", "Al", "N", "Al", "N", "Al", "N", "Al", "N", "Al", "N", "Al", "N", "Al", "N", "Al", "N", "Al", "N", "Al", "N", "Al", "N", "Al", "N", "Al", "N", "Al", "N", "Al", "N", "Al", "N", "Al", "N", "Al", "N", "Al", "N", "Al", "N", "Al", "N", "Al", "N", "Al", "N", "Al", "N", "Al", "N", "Al", "N", "Al", "N", "Al", "N", "Al", "N", "Al", "N", "Al", "N", "Al", "N", "Al", "N", "Al", "N", "Al", "N", "Al", "N", "Al", "Al", "Al", "Al", "N", "N", "N", "N", "N", "Al", "N", "N", "Al", "Al", "Al", "N", "Al", "N", "Al", "Al", "Al", "N", "N", "N", "Al", "N", "Al", "Al", "N", "Al", "N", "N", "Y", "Y", "Y", "Si", "Si", "Si", "Si", "Si", "Si", "Y", "Y", "Y", "Y", "Y", "Y", "Si", "Si", "Si", "Y", "Y", "Y", "Si", "Si", "Si", "Y", "Y", "Y", "Si", "Si", "Si"], "cartesian_positions_angstrom": [[1.58, 4.706, -15.578], [-2.577, 4.716, -15.526], [5.73, 4.716, -15.526], [-0.461, 6.883, -15.471], [3.61, 6.882, -15.468], [1.578, 1.886, -15.425], [-0.481, 5.386, -13.692], [3.634, 5.388, -13.684], [-4.636, 5.434, -13.503], [-0.517, 2.549, -13.348], [-2.536, 7.518, -13.334], [1.57, 7.487, -13.113], [0.051, 8.027, -11.247], [-3.162, 3.056, -11.243], [-0.03, 4.968, -11.197], [3.135, 4.966, -11.194], [0.048, 9.892, -11.193], [-0.032, 3.091, -11.206], [3.139, 3.09, -11.203], [-3.16, 4.92, -11.19], [1.552, 5.578, -10.373], [-1.592, 5.568, -10.358], [4.696, 5.568, -10.354], [1.553, 2.498, -10.359], [-1.589, 2.5, -10.322], [-1.518, 7.474, -10.316], [-4.662, 5.569, -10.282], [1.551, 7.479, -10.223], [1.552, 3.079, -8.552], [1.552, 4.963, -8.518], [-1.568, 4.976, -8.512], [4.673, 4.977, -8.51], [-1.568, 3.08, -8.536], [-1.539, 8.054, -8.533], [-4.66, 4.99, -8.473], [1.552, 8.062, -8.476], [-0.002, 5.566, -7.647], [3.106, 5.566, -7.647], [-3.102, 5.578, -7.62], [-0.006, 0.605, -7.618], [-0.001, 2.502, -7.63], [-3.106, 7.476, -7.629], [3.112, 7.465, -7.6], [-0.007, 7.465, -7.598], [-0.0, 4.984, -5.823], [-0.0, 3.088, -5.843], [-3.104, 4.988, -5.814], [-3.104, 3.088, -5.83], [3.106, 4.984, -5.823], [3.106, 3.088, -5.843], [-0.002, 0.014, -5.814], [-0.002, 8.061, -5.829], [-1.553, 2.501, -4.931], [4.659, 5.576, -4.931], [1.553, 7.475, -4.931], [1.553, 5.576, -4.931], [1.553, 2.501, -4.931], [-4.659, 5.576, -4.931], [-1.553, 7.475, -4.931], [-1.553, 5.576, -4.931], [1.553, 4.988, -3.138], [1.553, 3.089, -3.138], [-1.553, 4.988, -3.138], [-1.553, 3.089, -3.138], [4.659, 4.988, -3.138], [-1.553, 8.062, -3.138], [-4.659, 4.988, -3.138], [1.553, 8.062, -3.138], [0.0, 2.501, -2.242], [0.0, 0.602, -2.242], [-3.106, 2.501, -2.242], [3.106, 5.576, -2.242], [3.106, 2.501, -2.242], [-3.106, 5.576, -2.242], [0.0, 7.475, -2.242], [0.0, 5.576, -2.242], [3.106, 4.988, -0.448], [3.106, 3.089, -0.448], [0.0, 4.988, -0.448], [0.0, 3.089, -0.448], [0.0, 0.014, -0.448], [0.0, 8.062, -0.448], [-3.106, 4.988, -0.448], [-3.106, 3.089, -0.448], [1.553, 2.501, 0.448], [-4.659, 5.576, 0.448], [-1.553, 2.501, 0.448], [4.659, 5.576, 0.448], [-1.553, 7.475, 0.448], [-1.553, 5.576, 0.448], [1.553, 7.475, 0.448], [1.553, 5.576, 0.448], [4.659, 4.988, 2.242], [-1.553, 8.062, 2.242], [1.553, 4.988, 2.242], [1.553, 3.089, 2.242], [-4.659, 4.988, 2.242], [1.553, 8.062, 2.242], [-1.553, 4.988, 2.242], [-1.553, 3.089, 2.242], [3.106, 2.501, 3.138], [-3.106, 5.576, 3.138], [0.0, 2.501, 3.138], [0.0, 0.602, 3.138], [0.0, 7.475, 3.138], [0.0, 5.576, 3.138], [-3.106, 2.501, 3.138], [3.106, 5.576, 3.138], [0.0, 0.014, 4.931], [0.0, 8.062, 4.931], [3.106, 4.988, 4.931], [3.106, 3.089, 4.931], [-3.106, 4.988, 4.931], [-3.106, 3.089, 4.931], [0.0, 4.988, 4.931], [0.0, 3.089, 4.931], [-1.555, 7.476, 5.815], [-1.555, 5.575, 5.83], [1.554, 2.498, 5.823], [-4.659, 5.576, 5.843], [1.555, 7.476, 5.814], [1.555, 5.576, 5.828], [-1.553, 2.498, 5.823], [4.658, 5.576, 5.843], [1.56, 4.98, 7.598], [-1.56, 4.98, 7.6], [4.66, 4.991, 7.628], [-4.658, 4.991, 7.629], [1.559, 8.067, 7.617], [-1.557, 8.066, 7.62], [-1.553, 3.081, 7.646], [1.555, 3.081, 7.648], [0.002, 5.578, 8.476], [0.003, 7.48, 8.472], [3.091, 5.57, 8.532], [-3.091, 5.57, 8.536], [3.092, 7.466, 8.51], [-3.091, 7.465, 8.513], [0.001, 2.479, 8.518], [-0.0, 0.594, 8.552], [0.005, 4.994, 10.222], [0.005, 8.059, 10.279], [3.071, 4.991, 10.315], [-3.07, 4.989, 10.322], [0.0, 9.962, 10.357], [-3.143, 3.083, 10.352], [3.145, 3.084, 10.359], [0.001, 3.094, 10.372], [-1.497, 7.411, 11.186], [4.625, 5.58, 11.204], [-1.583, 2.482, 11.194], [1.504, 7.409, 11.192], [-4.628, 5.58, 11.206], [1.582, 2.485, 11.2], [-1.496, 5.546, 11.241], [1.502, 5.545, 11.249], [-0.032, 5.007, 13.111], [4.072, 5.038, 13.33], [-4.16, 5.044, 13.351], [-0.038, 7.926, 13.502], [-2.096, 2.908, 13.684], [2.016, 2.904, 13.7], [-0.046, 9.349, 15.428], [-2.076, 4.398, 15.475], [1.996, 4.4, 15.482], [2.019, 7.208, 15.527], [-2.097, 7.206, 15.532], [-0.042, 2.222, 15.582], [-0.042, 5.025, 17.515], [4.097, 5.014, 17.493], [-4.177, 5.014, 17.489], [-0.038, 7.857, 17.491], [-2.115, 2.879, 17.506], [2.032, 2.878, 17.505], [-0.044, 2.211, 19.454], [-2.108, 7.185, 19.453], [2.03, 7.186, 19.454], [-0.038, 9.328, 19.446], [-2.116, 4.354, 19.464], [2.029, 4.353, 19.455], [-0.036, 5.012, 21.417], [4.102, 5.022, 21.396], [-4.187, 5.013, 21.419], [-0.036, 7.849, 21.405], [-2.113, 2.88, 21.42], [2.028, 2.875, 21.407]]}, "structure_relaxed_in_r2scan": {"lattice_angstrom": [[6.212, 4.974, 0.0], [-6.212, 4.974, 0.0], [2.532, -2.486, 38.877]], "species": ["Y", "Y", "Y", "Si", "Si", "Si", "Si", "Si", "Si", "Y", "Y", "Y", "N", "N", "Al", "Al", "Al", "N", "N", "Al", "N", "N", "N", "Al", "Al", "Al", "N", "Al", "N", "Al", "Al", "Al", "N", "N", "Al", "N", "N", "N", "N", "N", "Al", "Al", "Al", "Al", "Al", "N", "Al", "N", "Al", "N", "Al", "N", "Al", "N", "Al", "N", "Al", "N", "Al", "N", "Al", "N", "Al", "N", "Al", "N", "Al", "N", "Al", "N", "Al", "N", "Al", "N", "Al", "N", "Al", "N", "Al", "N", "Al", "N", "Al", "N", "Al", "N", "Al", "N", "Al", "N", "Al", "N", "Al", "N", "Al", "N", "Al", "N", "Al", "N", "Al", "N", "Al", "N", "Al", "N", "Al", "N", "Al", "N", "Al", "N", "Al", "N", "Al", "N", "Al", "N", "Al", "N", "Al", "N", "Al", "N", "Al", "Al", "Al", "Al", "N", "N", "N", "N", "N", "Al", "N", "N", "Al", "Al", "Al", "N", "Al", "N", "Al", "Al", "Al", "N", "N", "N", "Al", "N", "Al", "Al", "N", "Al", "N", "N", "Y", "Y", "Y", "Si", "Si", "Si", "Si", "Si", "Si", "Y", "Y", "Y", "Y", "Y", "Y", "Si", "Si", "Si", "Y", "Y", "Y", "Si", "Si", "Si", "Y", "Y", "Y", "Si", "Si", "Si"], "cartesian_positions_angstrom": [[1.574, 4.7, -15.574], [-2.586, 4.71, -15.52], [5.728, 4.709, -15.521], [-0.465, 6.886, -15.454], [3.607, 6.885, -15.452], [1.574, 1.882, -15.381], [-0.486, 5.37, -13.674], [3.632, 5.374, -13.669], [-4.643, 5.421, -13.467], [-0.526, 2.534, -13.346], [-2.54, 7.504, -13.335], [1.572, 7.47, -13.126], [0.053, 8.052, -11.211], [-3.162, 3.08, -11.205], [-0.032, 4.975, -11.216], [3.141, 4.974, -11.214], [0.058, 9.906, -11.2], [-0.034, 3.104, -11.186], [3.142, 3.104, -11.185], [-3.165, 4.934, -11.197], [1.554, 5.589, -10.371], [-1.591, 5.582, -10.347], [4.698, 5.582, -10.344], [1.553, 2.508, -10.369], [-1.59, 2.514, -10.326], [-1.515, 7.488, -10.322], [-4.66, 5.585, -10.261], [1.551, 7.492, -10.227], [1.553, 3.088, -8.539], [1.553, 4.972, -8.542], [-1.568, 4.985, -8.53], [4.674, 4.986, -8.529], [-1.566, 3.089, -8.518], [-1.54, 8.063, -8.516], [-4.659, 4.998, -8.484], [1.552, 8.069, -8.46], [-0.0, 5.571, -7.644], [3.107, 5.572, -7.644], [-3.099, 5.583, -7.613], [-0.006, 0.61, -7.612], [0.001, 2.508, -7.636], [-3.107, 7.482, -7.636], [3.113, 7.472, -7.605], [-0.007, 7.471, -7.604], [-0.0, 4.986, -5.836], [0.0, 3.09, -5.833], [-3.104, 4.99, -5.824], [-3.104, 3.089, -5.819], [3.106, 4.986, -5.836], [3.106, 3.09, -5.833], [-0.002, 0.016, -5.824], [-0.002, 8.062, -5.818], [-1.553, 2.501, -4.931], [4.659, 5.576, -4.931], [1.553, 7.475, -4.931], [1.553, 5.576, -4.931], [1.553, 2.501, -4.931], [-4.659, 5.576, -4.931], [-1.553, 7.475, -4.931], [-1.553, 5.576, -4.931], [1.553, 4.988, -3.138], [1.553, 3.089, -3.138], [-1.553, 4.988, -3.138], [-1.553, 3.089, -3.138], [4.659, 4.988, -3.138], [-1.553, 8.062, -3.138], [-4.659, 4.988, -3.138], [1.553, 8.062, -3.138], [0.0, 2.501, -2.242], [0.0, 0.602, -2.242], [-3.106, 2.501, -2.242], [3.106, 5.576, -2.242], [3.106, 2.501, -2.242], [-3.106, 5.576, -2.242], [0.0, 7.475, -2.242], [0.0, 5.576, -2.242], [3.106, 4.988, -0.448], [3.106, 3.089, -0.448], [0.0, 4.988, -0.448], [0.0, 3.089, -0.448], [0.0, 0.014, -0.448], [0.0, 8.062, -0.448], [-3.106, 4.988, -0.448], [-3.106, 3.089, -0.448], [1.553, 2.501, 0.448], [-4.659, 5.576, 0.448], [-1.553, 2.501, 0.448], [4.659, 5.576, 0.448], [-1.553, 7.475, 0.448], [-1.553, 5.576, 0.448], [1.553, 7.475, 0.448], [1.553, 5.576, 0.448], [4.659, 4.988, 2.242], [-1.553, 8.062, 2.242], [1.553, 4.988, 2.242], [1.553, 3.089, 2.242], [-4.659, 4.988, 2.242], [1.553, 8.062, 2.242], [-1.553, 4.988, 2.242], [-1.553, 3.089, 2.242], [3.106, 2.501, 3.138], [-3.106, 5.576, 3.138], [0.0, 2.501, 3.138], [0.0, 0.602, 3.138], [0.0, 7.475, 3.138], [0.0, 5.576, 3.138], [-3.106, 2.501, 3.138], [3.106, 5.576, 3.138], [0.0, 0.014, 4.931], [0.0, 8.062, 4.931], [3.106, 4.988, 4.931], [3.106, 3.089, 4.931], [-3.106, 4.988, 4.931], [-3.106, 3.089, 4.931], [0.0, 4.988, 4.931], [0.0, 3.089, 4.931], [-1.555, 7.476, 5.824], [-1.555, 5.575, 5.82], [1.553, 2.498, 5.836], [-4.659, 5.576, 5.834], [1.555, 7.476, 5.823], [1.555, 5.576, 5.818], [-1.553, 2.499, 5.835], [4.659, 5.576, 5.834], [1.56, 4.984, 7.604], [-1.561, 4.985, 7.606], [4.66, 4.995, 7.636], [-4.66, 4.995, 7.637], [1.558, 8.07, 7.611], [-1.56, 8.069, 7.613], [-1.554, 3.085, 7.643], [1.553, 3.084, 7.644], [0.001, 5.583, 8.46], [0.0, 7.485, 8.484], [3.092, 5.577, 8.516], [-3.094, 5.577, 8.519], [3.09, 7.474, 8.529], [-3.092, 7.472, 8.531], [-0.001, 2.486, 8.542], [-0.001, 0.602, 8.538], [0.003, 5.006, 10.227], [0.001, 8.072, 10.262], [3.067, 5.002, 10.321], [-3.069, 5.001, 10.328], [-0.002, 9.968, 10.369], [-3.146, 3.095, 10.344], [3.143, 3.096, 10.349], [-0.002, 3.103, 10.372], [-1.494, 7.421, 11.197], [4.622, 5.591, 11.185], [-1.59, 2.488, 11.214], [1.495, 7.42, 11.201], [-4.626, 5.591, 11.187], [1.584, 2.488, 11.217], [-1.496, 5.567, 11.204], [1.5, 5.566, 11.212], [-0.032, 4.984, 13.127], [4.075, 5.017, 13.332], [-4.151, 5.022, 13.35], [-0.033, 7.908, 13.468], [-2.096, 2.889, 13.666], [2.023, 2.883, 13.677], [-0.039, 9.343, 15.382], [-2.071, 4.399, 15.452], [2.002, 4.4, 15.456], [2.02, 7.196, 15.52], [-2.09, 7.197, 15.522], [-0.039, 2.214, 15.575], [-0.039, 5.012, 17.477], [4.108, 5.002, 17.44], [-4.179, 5.004, 17.447], [-0.034, 7.832, 17.498], [-2.114, 2.86, 17.501], [2.038, 2.863, 17.502], [-0.04, 2.231, 19.444], [-2.104, 7.204, 19.434], [2.034, 7.205, 19.439], [-0.034, 9.349, 19.433], [-2.11, 4.375, 19.446], [2.034, 4.372, 19.439], [-0.04, 5.002, 21.439], [4.107, 5.012, 21.402], [-4.177, 5.004, 21.431], [-0.03, 7.834, 21.377], [-2.11, 2.858, 21.38], [2.03, 2.862, 21.376]]}}], "run_times": ["structure search with the learned potential PET-MAD (186 atoms): 816 s on 16 vCPUs (AMD EPYC).", "r²SCAN relaxation in our DFT code (186 atoms): 160 s on 16 vCPUs (AMD EPYC).", "r²SCAN single point in our DFT code (186 atoms): 528 s on 16 vCPUs (Intel Xeon)."]}